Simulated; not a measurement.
{"property": "migration barrier, by several methods", "host": "ZnTe", "host_structure": "zinc-blende", "defect": "interstitial Ag", "charge": 1, "unpaired_electrons": 0, "definition": "The highest point of the lowest path that was found on which the guest can travel without end in at least one direction, counted from the defect's lowest form (a form is a relaxed local minimum), at a fixed charge and spin. As for diffusion in equilibrium, the path needn't pass through that form, though a guest that starts there has to get out of it first. The guest may take a host atom's site while that atom stays beside it (within 3.3 Å for the lowest form, unless the path has a lower one, and about 4.7 Å on the way, or 0.3 Å more in the larger cell). It leaves out the energy to form the defect, and any trapping at others. That path is r²SCAN's, for travel in all three dimensions. A rough first look in r²SCAN tried the charges +2, +1 and 0, and set aside +2, for which it had no lowest form that held its carriers. This one was taken as the lowest of the rest over part of the gap. It needn't be the stable one at a given Fermi level.", "in_every_method": "The structures are r²SCAN's, in fixed supercells on the host's r²SCAN lattice, and the other methods' values are at those. A method shares the doubts of those that it builds on. There is no zero-point, thermal or spin–orbit term, and the two functionals have no added dispersion term. The values are for supercells with no spin polarisation, and a state with opposite moments on two parts of the defect can be lower. A charged cell has a uniform background, and no correction, which would nearly cancel in a barrier.", "check_against_measurements": "Only the two functionals were set against measurements of anything like this defect. The search can miss a lower form or path, which no later method would mend, and a measured barrier can include trapping or be along a harder direction.", "methods": [{"method": "r²SCAN", "program": "dft", "how": "Plane-wave PAW DFT, on the host's r²SCAN lattice, with the supercell fixed and all atoms free. Forms were relaxed from many starts and joined by climbing-image elastic bands, in r²SCAN at 420 eV, in 64 sites with 2×2×2 k-points. The search then went on from its low forms and hops in 128 sites with one mean-value k-point. In all it took 46 relaxations and 11 bands in r²SCAN. r²SCAN's barrier is from single points on the deciding structures, at 520 eV with 2×2×2 k-points. Those runs were made earlier, and aren't among the times below.", "known_error": "It missed 10 loosely measured barriers of interstitials, most in nitrides, by 0.43 eV on average (at worst 1.15 too low).", "barrier_eV": 0.25}, {"method": "HSE06", "program": "dft", "how": "r²SCAN's value, plus the change from r²SCAN to HSE06 in self-consistent single points, in 64 sites at 520 eV with 2×2×2 k-points.", "known_error": "With its own structures it did about as well as r²SCAN on those.", "barrier_eV": 0.25}, {"method": "RPA+ on r²SCAN's orbitals", "program": "dft", "how": "r²SCAN's value, plus the change from r²SCAN to exact exchange with random-phase correlation and a local short-range correction, evaluated once on r²SCAN's orbitals. That is for the whole cell of 64 sites at 500 eV, without the cores' correlation, at the one k-point (½, ½, 0).", "known_error": "It wasn't checked on this sort of defect, and was no nearer than r²SCAN to other guests' measured barriers. Another k-point moved its change by up to 0.24 eV in a test with a small gap, and by 0.03 or less in four others.", "barrier_eV": 0.24, "each_run_with_its_scf": ["44.4 minutes on 32 vCPUs, with 30 GiB", "43.8 minutes on 32 vCPUs, with 30 GiB"]}, {"method": "RPA+ on HSE06's orbitals", "program": "dft", "how": "HSE06's value, plus the change from HSE06 to exact exchange with random-phase correlation and a local short-range correction, evaluated once on HSE06's orbitals. That is for the whole cell of 64 sites at 500 eV, without the cores' correlation, at the one k-point (½, ½, 0).", "known_error": "It wasn't checked on this sort of defect, and was no nearer than r²SCAN to other guests' measured barriers. Other k-points moved its change by up to 0.05 eV in five hops in Si and Ge.", "barrier_eV": 0.23, "each_run_with_its_scf": ["56.4 minutes on 32 vCPUs, with 39 GiB", "52.0 minutes on 32 vCPUs, with 39 GiB"]}, {"method": "CCSD(T) embedded in RPA+", "program": "dft", "how": "The value in RPA+ on HSE06's orbitals, plus the change when coupled cluster with singles, doubles and perturbative triples replaces it for a region around the defect, in the same cell and at the same k-point. It keeps about 8 to 11 virtual natural orbitals for each occupied one, with an MP2 correction for more. The rest of the crystal stays in RPA+.", "known_error": "It wasn't checked on this sort of defect, and was no nearer than r²SCAN to other guests' measured barriers. A larger region or more virtual orbitals moved it by up to 0.03 eV in five simple closed-shell hops.", "why_null": "It wasn't run, since a region of whole shells, with all the nearest neighbours of the atoms that change, would have over about 48 occupied orbitals, the limit that was set for these machines' memory.", "barrier_eV": null}], "structures": {"about": "r²SCAN's places in the smaller cell, in Å, of the atoms near the change, at the minimum and then at the saddle, where like atoms are paired by nearness. The saddle needn't lie beside the minimum, so the arrows needn't show a single hop, and an atom's periodic image may be nearer to the guest than the place that is shown.", "unit_cell_ang": [[6.114, 0.0, 0.0], [0.0, 6.114, 0.0], [0.0, 0.0, 6.114]], "supercell_ang": [[0.0, 0.0, 12.228], [12.228, 0.0, 0.0], [0.0, 12.228, 0.0]], "atoms": ["Ag 0.00 0.00 0.00 → 1.07 -1.06 -1.07", "Te 0.00 -3.09 0.00 → -0.09 -3.22 0.09", "Te 0.00 0.01 -3.09 → -0.09 0.10 -3.22", "Te 3.10 0.01 0.00 → 3.23 0.10 0.09", "Zn -1.59 -1.58 -1.59 → -1.59 -1.55 -1.56", "Zn 1.60 1.60 -1.58 → 1.56 1.60 -1.56", "Zn 1.59 -1.58 1.60 → 1.56 -1.55 1.59", "Zn -1.59 1.60 1.59 → -1.52 1.53 1.52", "Te -3.09 0.01 0.00 → -3.04 0.00 -0.01", "Te 0.00 0.01 3.10 → 0.01 0.00 3.05", "Te 0.00 3.11 0.00 → 0.01 3.06 -0.01"]}, "run_times": ["r²SCAN single point, in the DFT code, 2 runs (65 atoms): 36 to 44 s each on 16 vCPUs (AMD EPYC).", "HSE06 single point, in the DFT code, 2 runs (65 atoms): 241 to 261 s each on 16 vCPUs (AMD EPYC).", "RPA+ single point on r²SCAN's orbitals, in the DFT code, 2 runs (65 atoms): 2,629 to 2,667 s each on 32 vCPUs (AMD EPYC).", "RPA+ single point on HSE06's orbitals, in the DFT code, 2 runs (65 atoms): 3,125 to 3,386 s each on 32 vCPUs (AMD EPYC)."]}